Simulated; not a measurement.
{"formula": "MoFe2", "space_group": "P6_3/mmc", "property": "plasma frequency and Fermi velocity", "method": {"name": "r²SCAN", "program": "The DFT code and BoltzTraP2 26.3.1", "known_error": "In our tests on 28 metals, its plasma frequencies missed the measured ones by 13% in the median and were mostly too high, most of all in the magnets Fe and FeSn, at 1.7 and 2.6 times the measured."}, "notes": ["BoltzTraP2 interpolated the bands from 675 irreducible k-points. The sums over the Fermi surface are at 300 K, without spin–orbit coupling. The plasma frequency is Drude's, unscreened. All electrons are taken to have one mean free path λ, which isn't calculated. Correlations that make electrons heavier are left out.", "These are the figures of the magnetic order that is given, and can change much with that order.", "The remaining notes are on the crystal's structure and ground state.", "r²SCAN puts the magnetic metals Cr, Fe and Co too low in energy beside many of their compounds, so one that has been made can seem unstable, most of all where that element is among its competing phases.", "r²SCAN can give a metal moments that are too large, or that the real one lacks, and can choose the wrong order."], "structure": {"cell": {"a": 4.804, "c": 7.828}, "sites": [["Mo", "4f", "1/3", "2/3", 0.0607], ["Fe", "2a", 0, 0, 0], ["Fe", "6h", 0.8304, 0.6608, 0.25]], "relaxed_in": "r²SCAN", "starting_structure": "a calculated one from the Materials Project"}, "values": {"plasma_frequency_eV": 2.97, "rms_fermi_velocity_1e5_m_per_s": 2.54, "resistivity_times_mean_free_path_1e-16_ohm_m2": 15.1, "lowest_plasma_frequency_eV": 2.86, "highest_plasma_frequency_eV": 3.02, "resistivity_times_mean_free_path_along_best_axis_1e-16_ohm_m2": 15.0, "resistivity_times_mean_free_path_along_worst_axis_1e-16_ohm_m2": 15.2, "spin_polarisation_of_current_percent": 12}, "ground_state": {"method": "r²SCAN", "program": "dft", "energy_above_hull_meV_per_atom": 141, "magnetic_order": "ferromagnetic"}, "notes_on_the_results": {"notes": ["The plasma frequency is 3.02 eV in the ab plane and 2.86 along c, with a root mean square of 2.97.", "The resistivity times λ is 15.0 × 10⁻¹⁶ Ω m² in the ab plane and 15.2 along c, with a harmonic mean of 15.1.", "The mean plasma frequency is 2.22 eV for the majority spin and 1.97 eV for the minority spin, which add in squares. In these sums the two spins have 0.34 and 0.34 states per eV and atom, with root-mean-square velocities of 2.68 and 2.38 × 10⁵ m/s. With one relaxation time, the current's spin polarisation is 12%, in favour of the majority spin."]}, "run_times": {"this_property": ["r²SCAN single point with band energies, 8 runs (12 atoms, 700 k-points, spin-polarised): from 17 s (bands at 56 k-points) to 36 s (bands at 337 k-points) on 16 vCPUs (AMD EPYC), summing to 3.4 min.", "BoltzTraP2, band interpolation and Boltzmann transport, 4 runs (12 atoms, 17 bands): from 6 s (56 irreducible k-points) to 11 s (675 irreducible k-points) on 4 vCPUs, summing to 29 s.", "Together these used 57 vCPU-minutes."]}}